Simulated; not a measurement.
{"formula": "Al1.875Lu0.125O3", "space_group": "R-3c", "property": "random alloy", "of": {"alloy": "(Al1-xLux)2O3", "x": 0.062}, "method": {"name": "r²SCAN on a special quasirandom cell of 120 atoms, at 0 K and without the entropy of mixing; the gap is HSE06's without spin–orbit coupling, self-consistent on one k-point, plus what a dense mesh adds in the end members, and with degenerate band edges averaged", "program": "The DFT code, and icet 4.0 for the arrangement"}, "notes": ["In our tests two codes' mixing energies differed by up to 1.3 meV per atom, which here would be 0.06 eV in the interaction parameter.", "The cell holds only 3 Lu atoms, so it is a rough stand-in for a random alloy, above all for the bowing.", "The distances are means over each shared site's 6 nearest atoms.", "The formation energy is relative to fcc Al, hcp Lu (ferromagnetic in r²SCAN, unlike the real metal; the moments lower that metal by about 25 meV per Lu atom) and O₂ molecules."], "values": {"band_gap_eV": 7.56, "band_gap_with_spin_orbit_eV": 7.28, "gap_type": "direct", "valence_top_at": "Γ", "conduction_bottom_at": "Γ", "bowing_at_this_x_eV": 6.86, "bowing_with_spin_orbit_eV": 11.34, "end_members_gaps_in_this_structure_eV": {"Al2O3": 8.1, "Lu2O3": 5.9}, "mixing_energy_meV_per_atom": 41.5, "interaction_parameter_eV_per_shared_site": 1.772, "formation_energy_eV_per_atom": -3.298, "density_g_per_cm3": 4.56, "volume_Å3_per_atom": 8.78, "volume_above_vegards_law_percent": 0.1, "mean_nearest_neighbour_distances_Å": {"Al–O": 1.92, "Lu–O": 2.16}}, "structure": {"cell": {"a": 4.826, "c": 13.063}, "sites": [[{"Al": 0.938, "Lu": 0.062}, "12c", 0, 0, 0.1466], ["O", "18e", 0.3046, 0, 0.25]], "relaxed_in": "r²SCAN", "starting_structure": "one between the relaxed Al2O3 and Lu2O3, both begun in the structure of Al2O3, which is a measured one from the Crystallography Open Database"}, "ground_state": {"method": "r²SCAN", "program": "dft", "energy_above_hull_meV_per_atom": 52}, "notes_on_the_results": {"notes": ["The gap with spin–orbit coupling is HSE06's, less the 0.28 eV that the coupling takes from r²SCAN's gap in this cell.", "Among measured and predicted phases the hull is of Al2O3 (R-3c) and Lu3Al5O12 (Ia-3d), and lies 10 meV per atom below the end members in this structure, from which the mixing energy is taken.", "The structure is the supercell's average, in Al2O3's symmetry, and the atoms lie up to 0.35 Å from its sites. A learned potential took the relaxation's first steps, and DFT finished it."], "on_the_method": {"known_error": "In our tests on 19 crystals other than halides to which it gave over 6 eV, HSE06 missed the measured gap, mostly an edge of absorption, by 0.65 eV on average, and was usually too narrow."}}, "run_times": {"this_property": ["r²SCAN single point, 3 runs (10 atoms): from 3 s (100 k-points, spin-polarised) to 6 s (448 k-points) on 4 vCPUs, summing to 14 s.", "r²SCAN relaxation (10 atoms, 100 k-points, 5 steps): 5 s on 4 vCPUs (Intel Xeon 6975P-C).", "r²SCAN single point with band energies, 2 runs (10 atoms, 100 k-points): 2 s (bands at 3 k-points) and 6 s (bands at 101 k-points) on 4 vCPUs (Intel Xeon 6975P-C).", "The learned potential PET-MAD, first guess at the structure, which DFT may not use (10 atoms): 11 s on 4 vCPUs (AMD EPYC).", "r²SCAN single point, 4 runs (10 atoms): from 6 s (4×4×4 k-mesh, spin-polarised) to 9 s (7×7×7 k-mesh) on 4 vCPUs (AMD EPYC), summing to 30 s.", "r²SCAN relaxation, 3 runs (10 atoms): from 4 s (50 k-points, 2 steps) to 10 s (50 k-points, 7 steps) on 4 vCPUs (AMD EPYC), summing to 21 s.", "r²SCAN relaxation (120 atoms, 2×2×2 k-mesh, 5 steps): 48 s on 16 vCPUs (Intel Xeon).", "r²SCAN single point with band energies, 4 runs (10 atoms): from 4 s (4×4×4 k-mesh, bands at 3 k-points) to 7 s (4×4×4 k-mesh, bands at 60 k-points) on 4 vCPUs (AMD EPYC), summing to 20 s.", "r²SCAN single point with band energies (120 atoms, 1 k-point, bands at 1 k-point): 12 s on 16 vCPUs (Intel Xeon).", "The learned potential PET-MAD, relaxations of the shaken end members, with the choice of their supercell (120 atoms): 42 s on 4 vCPUs (Intel Xeon).", "HSE06 single point with band energies, 4 runs (10 atoms, bands at 2 k-points): from 9 s (4×4×4 k-mesh) to 36 s (12 k-points) on 16 vCPUs, summing to 71 s.", "icet and the learned potential PET-MAD, search for a special quasirandom structure, and its relaxation to start DFT from (120 atoms): 50 s on 4 vCPUs (Intel Xeon).", "r²SCAN+SOC single point with band energies, 2 runs (10 atoms, 12 k-points, bands at 2 k-points): 7 to 8 s each on 4 vCPUs (AMD EPYC).", "r²SCAN+SOC single point with band energies (120 atoms, 1 k-point, bands at 1 k-point): 27 s on 16 vCPUs (Intel Xeon).", "HSE06 single point with unfolded bands (120 atoms, 1 k-point, bands at 1 k-point): 3.9 min on 16 vCPUs (Intel Xeon).", "Together these used 2.0 vCPU-hours.", "Its runs, timed or not, include those on its pure end members."]}}